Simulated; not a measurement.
{"formula": "MgBe2Br6", "space_group": "C2/c", "property": "refractive index and optical absorption", "method": {"name": "r²SCAN+rVV10 by independent particles, moved to HSE06's gap, without excitons, local fields, phonons or spin–orbit coupling", "program": "dft", "known_error": "In our tests on 54 crystals with direct gaps over 1.2 eV, it missed the refractive index measured below the gap by 3% on average, while Abbe numbers were about a quarter too high, and absorption near the edge was often only half the measured."}, "notes": ["The onsets rest on HSE06's gap, which is too narrow in such halides, and leave out excitons, which lower a real edge and so take back part of that error. In our tests on five, that gap lay from 1.5 eV under the measured edge of absorption to 0.3 above it.", "The remaining notes are on the crystal's structure and ground state.", "The gap of a halide in r²SCAN+rVV10 is typically 25 to 35% too narrow, by our tests."], "structure": {"cell": {"a": 13.276, "b": 12.895, "c": 6.18, "beta": 114.12}, "sites": [["Mg", "4e", 0, 0.2027, 0.25], ["Be", "8f", 0.2082, 0.4215, 0.301], ["Br", "8f", 0.1152, 0.0915, 0.6013], ["Br", "8f", 0.1249, 0.2871, 0.088], ["Br", "8f", 0.1546, 0.4333, 0.5913]], "relaxed_in": "r²SCAN+rVV10", "starting_structure": "a calculated one from the Alexandria database"}, "values": {"refractive_index_at_long_wavelengths": 1.81, "electronic_permittivity": 3.26, "refractive_index_at_589_nm": 1.84, "refractive_index_at_589_nm_by_polarisation": {"at 56° from c": 1.83, "along b": 1.83, "at 32° from a": 1.85}, "birefringence_at_long_wavelengths": 0.017, "birefringence_at_589_nm": 0.017, "abbe_number": 38, "onset_of_direct_absorption_at_1_per_μm_eV": 5.86, "onset_above_band_gap_eV": 0.13, "onset_of_direct_absorption_at_10_per_μm_eV": 6.53, "direct_absorption_at_589_nm_per_μm": 0, "efficiency_of_an_ideal_solar_cell_0.5_μm_thick_by_direct_absorption_percent": 0.0}, "ground_state": {"method": "r²SCAN+rVV10", "program": "dft", "energy_above_hull_meV_per_atom": 48, "magnetic_order": "none"}, "notes_on_the_results": {"notes": ["Every transition is moved up by 0.55 eV, which makes the least direct gap 5.83 eV, as in HSE06. The band gap in HSE06 is 5.73 eV, and without phonons nothing is absorbed between the two.", "The transition across r²SCAN+rVV10's least direct gap, at Γ, is allowed: its Kane energy 2|p|²/m is 6.16 eV, as a mean over polarisations. That is summed over the 2 transitions within about 0.03 eV of the lowest. Another strong transition lies only 0.15 eV higher, and isn't counted.", "Some polarisation reaches 1 per μm at 5.84 eV, and at 5.99 eV all of them do, a spread of 0.15 eV. The first polarisation lies along b and the last at 26° from a, 90° apart.", "Up to 13 eV, the mean ε₂, smoothed by 0.1 eV, has a peak of 6.2 at 8.8 eV."]}, "run_times": {"this_property": ["HSE06 single point with band energies (18 atoms, 12 k-points, bands at 6 k-points): 18 s on 16 vCPUs (Intel Xeon).", "r²SCAN+rVV10 single point with independent-particle optics (18 atoms, 36 k-points, 143 bands, k·p interpolation between the k-points): 62 s on 4 vCPUs (Intel Xeon).", "r²SCAN+rVV10 single point with independent-particle optics (18 atoms, 36 k-points, 1 k-point for the optics, 49 empty bands): 35 s on 4 vCPUs (Intel Xeon).", "Together these used 11 vCPU-minutes."]}}